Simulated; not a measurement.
{"formula": "Sr6YRh(BO3)6", "space_group": "R-3", "property": "vacancy", "of": {"defect": "O vacancy", "site": ["O", "18f", 0.0419, 0.1631, 0.3895], "charge": 0}, "method": {"name": "r²SCAN supercell, relaxed in a fixed cell", "program": "dft", "known_error": "In 25 pure metals the vacancy's energy was 0.3 eV from the measured one on average and up to 1.1 eV off, and O's in twelve oxides 0.8 eV and up to 1.9; no alloy or metallic compound was checked, and of magnetic compounds only two oxides, whose O vacancies were 0.3 and 0.9 eV too high."}, "notes": ["It is in a supercell of 128 atoms that repeats every 12.2 Å.", "In the compound the chemical potential of O is at most its element's, and wherever it is lower, the vacancy costs less by as much.", "Only the neutral defect was calculated, though in a crystal with a gap a charged one may cost less.", "An element's sites are numbered in the order in which the structure lists them.", "The remaining notes are on the crystal's structure and ground state.", "In our tests on compounds of Rh, Ir, Pd, Pt or Au with oxygen or a halogen, the gap in r²SCAN was typically 30 to 50% narrower than HSE06's, which may itself be too wide."], "structure": {"cell": {"a": 12.231, "c": 9.116}, "sites": [["Sr", "18f", 0.0427, 0.4708, 0.3034], ["Y", "3a", 0, 0, 0], ["Rh", "3b", 0, 0, 0.5], ["B", "18f", 0.0562, 0.1928, 0.2408], ["O", "18f", 0.0071, 0.2631, 0.1873], ["O", "18f", 0.0322, 0.8726, 0.1534], ["O", "18f", 0.0419, 0.1631, 0.3895]], "relaxed_in": "r²SCAN", "starting_structure": "a calculated one from the Materials Cloud three-dimensional crystals database, as copied in the data set Massive Atomic Diversity"}, "values": {"formation_energy_with_its_atom_put_in_its_element_eV": 4.53, "the_same_with_no_atom_moved_eV": 5.83, "element_as": "O₂ molecules", "change_of_net_moment_muB": 0.0}, "ground_state": {"method": "r²SCAN", "program": "dft", "energy_above_hull_meV_per_atom": 0, "magnetic_order": "none"}, "notes_on_the_results": {"notes": ["Of the sites that DFT relaxed, the cheapest is O3.", "Relaxing moves the nearest atom, B, by 0.53 Å inwards. The distances that shorten by 0.4 Å or more, to under 3.6 Å, are 1 B–Rh from 3.16 to 2.17 Å, 1 O–Sr from 4.21 to 3.03 Å, 1 O–Rh from 3.63 to 3.06 Å, 1 O–Rh from 4.27 to 3.07 Å, 2 B–O from 3.64 to 3.08 Å, 2 B–O from 3.90 to 3.21 Å and 5 more, which may include new bonds. One further O atom moves by 1.2 Å.", "The crystal's gap in r²SCAN is 2.80 eV, and the vacancy leaves 2.0 electrons in it, about 0.4 eV above the valence band. Further filled levels lie up to about 0.1 eV above the valence band.", "A learned potential (PET-OMat) gave DFT its first guess, and found no other low minimum by pushing the atoms around this vacancy. From the undistorted crystal, DFT reached the same energy. Further sites were relaxed only with that potential, which puts O1 and O2 higher, though it can misrank them."]}, "run_times": {"this_property": ["The learned potential PET-OMat, relaxations of a supercell with a vacancy (127 atoms, 3 defect positions): 1.9 min on 16 vCPUs (AMD EPYC).", "r²SCAN relaxation in a fixed cell, 2 runs (4 k-points): 40 s (128 atoms, 6 steps) and 53 s (127 atoms, 9 steps) on 16 vCPUs.", "r²SCAN relaxation in a fixed cell (127 atoms, 4 k-points, 10 steps): 7 s on one H100 GPU.", "r²SCAN single point, 3 runs: from 7 s (32 atoms, 16 k-points) to 96 s (127 atoms, 4 k-points, spin-polarised) on 4 vCPUs (AMD EPYC), summing to 1.9 min.", "r²SCAN single point, 2 runs (127 atoms, 4 k-points, spin-polarised): 4 to 5 s each on one H100 GPU.", "r²SCAN single point, 3 runs (127 atoms): from 19 s (4 k-points) to 49 s (16 k-points) on 16 vCPUs (AMD EPYC), summing to 98 s.", "Together these used 90 vCPU-minutes and 16 s of an H100.", "Its runs, timed or not, include those on the perfect crystal, but not any shared ones behind its element's energy."]}}